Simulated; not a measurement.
{"formula": "Na2Tl2P2S6", "space_group": "C2/m", "property": "refractive index and optical absorption", "method": {"name": "r²SCAN+rVV10 by independent particles, moved to HSE06's gap, without excitons, local fields, phonons or spin–orbit coupling", "program": "dft", "known_error": "In our tests on 54 crystals with direct gaps over 1.2 eV, it missed the refractive index measured below the gap by 3% on average, while Abbe numbers were about a quarter too high, and absorption near the edge was often only half the measured."}, "notes": ["Local fields, which are strong in a molecule or a molecular ion, would lower the index most along its bonds, and can halve the birefringence. If p, d or f levels of Tl form a band edge, spin–orbit coupling mixes them, which can brighten a weak or forbidden transition, though not one that parity forbids, and can shrink the spread between polarisations.", "The onsets share the error of HSE06's gap. In our tests on 56 compounds of Tl, Pb or Bi, HSE06 without spin–orbit coupling missed the measured gap by 0.5 eV on average, and was usually too wide.", "Coordinates of k are in the reciprocal axes of the conventional cell.", "The remaining notes are on the crystal's structure and ground state.", "The gap in r²SCAN+rVV10 is typically 20 to 30% too narrow, by our tests.", "With spin–orbit coupling a gap in r²SCAN+rVV10 is usually too narrow, so it needn't be nearer the real one than the gap without."], "caution": "Some of these results are doubtful; see the notes after them.", "structure": {"cell": {"a": 6.603, "b": 11.541, "c": 8.277, "beta": 106.66}, "sites": [["Na", "4g", 0, 0.1665, 0], ["Tl", "4h", 0, 0.317, 0.5], ["P", "4i", 0.4433, 0, 0.8576], ["S", "4i", 0.2899, 0, 0.2205], ["S", "8j", 0.2289, 0.3536, 0.2091]], "relaxed_in": "r²SCAN+rVV10", "starting_structure": "a calculated one, made by putting other elements into a structure from the Materials Project or the Crystallography Open Database and relaxing it with the learned potential PET-OMat"}, "values": {"refractive_index_at_long_wavelengths": 2.29, "electronic_permittivity": 5.27, "refractive_index_at_589_nm": 2.43, "refractive_index_at_589_nm_by_polarisation": {"along a": 2.33, "along b": 2.47, "perpendicular to the ab plane": 2.49}, "birefringence_at_long_wavelengths": 0.102, "birefringence_at_589_nm": 0.161, "abbe_number": null, "onset_of_direct_absorption_at_1_per_μm_eV": 3.03, "onset_above_band_gap_eV": 0.54, "onset_of_direct_absorption_at_10_per_μm_eV": 3.51, "direct_absorption_at_589_nm_per_μm": 0, "efficiency_of_an_ideal_solar_cell_0.5_μm_thick_by_direct_absorption_percent": 3.6}, "ground_state": {"method": "r²SCAN+rVV10", "program": "dft", "energy_above_hull_meV_per_atom": 15, "magnetic_order": "none"}, "notes_on_the_results": {"notes": ["Every transition is moved up by 0.59 eV, which makes the least direct gap 2.92 eV, as in HSE06. The band gap in HSE06 is 2.49 eV, and without phonons nothing is absorbed between the two.", "The transition across r²SCAN+rVV10's least direct gap, at the zone-boundary point k = (0, 1, 0), is weak: its Kane energy 2|p|²/m is 0.55 eV, as a mean over polarisations. The first transition at that point whose mean Kane energy is 1 eV or more lies 0.42 eV higher.", "Some polarisation reaches 1 per μm at 2.93 eV, and at 3.48 eV all of them do, a spread of 0.54 eV. The first polarisation lies along b and the last at 16° from a, 90° apart.", "Up to 10 eV, the mean ε₂, smoothed by 0.1 eV, has peaks of 7.4 at 6.1 eV and 6.2 at 8.1 eV.", "The mean index rises by 0.1223 from 656 to 486 nm, for an Abbe number of 11.7, which doesn't count, since with phonons the crystal would absorb some of that light across its indirect gap.", "Sunlight (AM1.5G) offers 6.3 mA/cm² above the band gap of 2.49 eV, of which a film 500 nm thick on a mirror, with no reflection at its front, absorbs 1.8 by direct transitions. With only the radiative loss of a perfect absorber with that gap, a film's efficiency would be 3.6%. With so indirect a gap a real film also absorbs with a phonon's help, as silicon does, and could be far more efficient.", "Spin–orbit coupling, which is left out, narrows the least direct gap by 0.16 eV, and may move the onsets by as much."]}, "run_times": {"this_property": ["HSE06 single point with band energies (12 atoms, 36 k-points, bands at 5 k-points): 18 s on 16 vCPUs (AMD EPYC).", "r²SCAN+rVV10 single point with independent-particle optics (12 atoms, 80 k-points, 101 bands, k·p interpolation between the k-points): 87 s on 4 vCPUs (Intel Xeon).", "r²SCAN+rVV10 single point with independent-particle optics (12 atoms, 80 k-points, 1 k-point for the optics, 22 empty bands): 47 s on 4 vCPUs (Intel Xeon).", "Together these used 14 vCPU-minutes."]}}